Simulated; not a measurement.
{"formula": "TlCeI4", "space_group": "C2/m", "property": "refractive index and optical absorption", "method": {"name": "r²SCAN+rVV10 by independent particles, moved to HSE06's gap, without excitons, local fields, phonons or spin–orbit coupling", "program": "dft", "known_error": "We have no test on magnets, and in our tests on 54 other crystals with direct gaps over 1.2 eV, it missed the refractive index measured below the gap by 3% on average."}, "notes": ["Spin–orbit coupling, which is left out, splits a partly filled f shell, and may change the gap and this spectrum markedly.", "The onsets share the error of HSE06's gap. We have no test on such magnets, and in our tests on 44 magnetic insulators of 3d metals HSE06 missed the measured gap by 0.7 eV on average.", "Coordinates of k are in the reciprocal axes of the conventional cell.", "The remaining notes are on the crystal's structure and ground state.", "r²SCAN leaves the 4f electron of trivalent Ce at the Fermi level, which can make an insulator a metal. A partly filled 4f shell has several states in r²SCAN, and a calculation can end in one that is up to 0.1 eV per atom above the lowest.", "r²SCAN+rVV10 can choose the wrong magnetic order, or give one to a crystal that really has none."], "caution": "Some of these results are doubtful; see the notes after them.", "structure": {"cell": {"a": 13.969, "b": 4.651, "c": 8.594, "beta": 102.89}, "sites": [["Tl", "2a", 0, 0, 0], ["Ce", "2d", 0, 0.5, 0.5], ["I", "4i", 0.1285, 0, 0.3961], ["I", "4i", 0.366, 0, 0.161]], "relaxed_in": "r²SCAN+rVV10", "starting_structure": "a calculated one from the Alexandria database"}, "values": {"refractive_index_at_long_wavelengths": 1.99, "electronic_permittivity": 3.96, "refractive_index_at_589_nm": 2.05, "refractive_index_at_589_nm_by_polarisation": {"nearly perpendicular to the bc plane": 2.0, "along b": 2.04, "at 4° from c": 2.11}, "birefringence_at_long_wavelengths": 0.09, "birefringence_at_589_nm": 0.104, "abbe_number": 23, "onset_of_direct_absorption_at_1_per_μm_eV": 3.77, "onset_above_band_gap_eV": 1.13, "onset_of_direct_absorption_at_10_per_μm_eV": 5.2, "direct_absorption_at_589_nm_per_μm": 0, "efficiency_of_an_ideal_solar_cell_0.5_μm_thick_by_direct_absorption_percent": 0.5}, "ground_state": {"method": "r²SCAN+rVV10", "program": "dft", "energy_above_hull_meV_per_atom": 69, "magnetic_order": "ferromagnetic", "kind_of_order_is_decided_in_this_method": false}, "notes_on_the_results": {"notes": ["Every transition is moved up by 1.83 eV, which makes the least direct gap 2.86 eV, as in HSE06. The band gap in HSE06 is 2.63 eV, and without phonons nothing is absorbed between the two.", "The transition across r²SCAN+rVV10's least direct gap, at the zone-boundary point k = (0.5, 0.5, −0.5), is forbidden or nearly so: its Kane energy 2|p|²/m is under 0.01 eV. No transition at that point up to 3.0 eV higher has a mean Kane energy of 1 eV.", "Direct absorption that is under 1 per μm, but can still matter in a thick piece, begins at the least direct gap of 2.86 eV.", "Some polarisation reaches 1 per μm at 3.74 eV, and at 4.32 eV all of them do, a spread of 0.58 eV. The first polarisation lies at 28° from c and the last along b, 90° apart. In between, the strongest absorption falls back to 1.4 per μm, at 4.14 eV.", "Up to 10 eV, the mean ε₂, smoothed by 0.1 eV, has a peak of 7.4 at 7.0 eV.", "Sunlight (AM1.5G) offers 4.7 mA/cm² above the band gap of 2.63 eV, of which a film 500 nm thick on a mirror, with no reflection at its front, absorbs 0.3 by direct transitions. With only the radiative loss of a perfect absorber with that gap, a film's efficiency would be 0.5%. That is as uncertain as the absorption near the edge.", "The shift exceeds the gap that it corrects, so the strength of the absorption near the edge is uncertain. Where that absorption is strong, the index is uncertain too, even at long wavelengths. In a magnet one shift for all transitions is crude, and those within an ion's own shell, which colour many such crystals, are missing. Local fields would lower the index and the absorption most for light polarised perpendicular to its layers. In our tests on four layered semiconductors, that index less the one within the layers was 0.2 to 0.6 too high, so a large birefringence may be half the real one, and a small one many times too small or of the wrong sign. With Tl, spin–orbit coupling could lower the edge by anything from almost nothing to about 1.2 eV, and no value from this spectrum is corrected for that. If p, d or f levels of Tl and I form a band edge, spin–orbit coupling mixes them, which can brighten a weak or forbidden transition, though not one that parity forbids, and can shrink the spread between polarisations. r²SCAN+rVV10 misplaces the f levels of Ce, so the transitions from or to them are unreliable.", "The remaining notes are on the crystal's structure and ground state.", "The magnetic order is undecided, since the lowest states are too close to rank with confidence.", "The magnetic order is in doubt, since the runs that ranked the orders may have filled the orbitals differently.", "Beside the open 4f shell of trivalent Ce, the gap in r²SCAN+rVV10 usually opens at the 4f levels, and one of this size was typically a third of HSE06's in our tests."]}, "run_times": {"this_property": ["HSE06 single point with band energies (6 atoms, 30 k-points, bands at 4 k-points, spin-polarised): 3.5 min on 16 vCPUs (Intel Xeon).", "r²SCAN+rVV10 single point with independent-particle optics, 2 runs (6 atoms, 162 k-points, spin-polarised): 3.2 min (1 k-point for the optics, 24 empty bands) and 10 min (57 empty bands, k·p interpolation between the k-points) on 16 vCPUs (Intel Xeon).", "Together these used 4.6 vCPU-hours."]}}